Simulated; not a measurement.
{"formula": "Ag2CuAsO4", "space_group": "P1", "property": "point defect", "of": {"defect": "interstitial O"}, "method": {"name": "HSE06 supercell at one k-point, with the atoms held where r²SCAN left them after a search in PBEsol, and corrected for its size", "program": "VASP 6.6.1, with our DFT code for the band gap and the permittivities, and pydefect 0.10.1 for the correction", "known_error": "This sort of defect wasn't checked systematically, but donors' levels deeper than 0.1 eV were 0.3 eV from measured ones on average, and anion vacancies' 0.5 eV."}, "notes": ["Charges from 0 to −2 were calculated, in a supercell of 64 atoms whose images lie 10.1 Å apart. There, at one mean-value k-point, away from Γ, VASP relaxed ten defect structures with PBEsol, and then, with r²SCAN, the best at each charge that the defect held. A relaxation stops, often at its first step in the second functional, once it is predicted to gain under 4 meV more in the first or 8 meV in the second, and that gain is counted. One that runs out of steps may have up to 50 meV left. The size correction (after Kumagai and Oba) uses a static permittivity of 10.7 to 12.7 by axis.", "Each charge's spin was chosen at a k-point that splits degenerate levels, and in PBEsol unless another came close there, so a higher one may be the true one. Only its likeliest places were calculated, so a lower one may have been missed. Only the nearest neighbours are listed, so longer bonds may be left out.", "The remaining notes are on the crystal's structure and ground state.", "r²SCAN binds monovalent Cu in oxides too weakly against divalent Cu and the metal, by about 0.1 eV for each Cu atom in our test against measurement. So it makes Cu₂O unstable against CuO and Cu, though the real one is stable.", "r²SCAN puts Cu's and Ag's filled d levels too high, so such a compound's gap is typically 0.8 to 1.5 eV too narrow, and can close."], "caution": "Some of these results are doubtful; see the notes after them.", "values": {"host_band_gap_eV": 1.1, "stable_charges": [0, -1], "further_charges_may_be_stable": true, "transition_levels": [{"charges": "0/-1", "above_valence_band_eV": 0.06, "below_conduction_band_eV": 1.03}]}, "structure": {"cell": {"a": 4.998, "b": 5.058, "c": 5.294, "alpha": 63.7, "beta": 64.95, "gamma": 85.22}, "sites": [["Ag", "1a", 0, 0, 0], ["Ag", "1a", 0.1661, 0.7502, 0.5344], ["Cu", "1a", 0.3814, 0.6061, 0.9755], ["As", "1a", 0.7407, 0.3126, 0.4837], ["O", "1a", 0.0924, 0.2628, 0.2618], ["O", "1a", 0.5272, 0.9908, 0.6308], ["O", "1a", 0.6147, 0.5976, 0.2576], ["O", "1a", 0.753, 0.3794, 0.7667]], "relaxed_in": "r²SCAN", "starting_structure": "a calculated one from the Alexandria database"}, "ground_state": {"method": "r²SCAN", "program": "our DFT code", "energy_above_hull_meV_per_atom": 71, "magnetic_order": "none"}, "notes_on_the_results": {"notes": ["VASP then ran HSE06 on two of the defect's structures and on the perfect cell, with the atoms held. Those are the states that were stable in r²SCAN or might become so, and the hybrid hasn't tested any other charge. The valence-band top is the perfect cell's highest level, moved by r²SCAN's step from its k-point to the true top, and the gap of 1.1 eV is HSE06's by our DFT code.", "As the Fermi level rises through the gap, the defect's charge goes from 0 to −1. (0/−1) lies 0.06 eV above the valence-band top and 1.03 eV below the conduction-band bottom. No positive state was found to be stable in the gap.", "Counting from the valence-band top, the study from r²SCAN's energies, in the same gap, has (0/−1) at 0.89 eV.", "At a charge of −1, with one unpaired electron and 65% of the atoms' spin on one Cu, it has 1 As at 1.79 Å, 1 Cu at 1.92 Å and 1 Ag at 2.33 Å, and one O atom has moved 1.3 Å away from it. At a charge of 0, it has 1 As at 1.81 Å, 1 Cu at 1.89 Å and 2 Ag at 2.36 to 2.46 Å, and one O atom has moved 1.3 Å away from it.", "At a charge of 0, HSE06 leaves a force of 0.9 eV/Å, net of any in the perfect cell, on an atom, so that state might gain up to some tenths of an eV by relaxing.", "No run was made at a positive charge, since the search stops where PBEsol shows no level of the defect's own for more holes, so such a state isn't ruled out."]}, "run_times": {"this_property": ["Our DFT code, r²SCAN single point (8 atoms, 100 k-points): 7 s on 4 vCPUs (Intel Xeon 6975P-C).", "Our DFT code, HSE06 single point with band energies (8 atoms, 150 k-points, bands at 2 k-points): 2.1 min on 16 vCPUs (AMD EPYC).", "Our DFT code, r²SCAN single point with band energies (8 atoms, 180 k-points, bands at 4 k-points): 24 s on 4 vCPUs (Intel Xeon 6975P-C).", "Our DFT code, r²SCAN DFPT Γ-point phonons, permittivity and Born charges with their ground state (8 atoms, 216 k-points, further k-points of its own for the field's response): 1.9 min on 16 vCPUs (AMD EPYC).", "pydefect, finite-size charge corrections, 8 runs: 2 to 4 s each on 4 vCPUs, summing to 20 s.", "Its runs, timed or not, include those on the perfect crystal, and the semilocal search for the defect's structures."]}}